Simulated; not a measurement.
{"material": "Re(0001) on Si-ended CoSi(111) (FeSi structure)", "family": "metal films on silicides and a germanide", "design": {"metal": "Re(0001)", "substrate": "CoSi(111):Si"}, "interface": "Re(0001) on Si-ended CoSi(111) (FeSi structure)", "metal_structure": "hcp", "model": "A clean film on a clean face, at 0 K. It is strained to a common cell with at least six of its atoms to a layer, and never to a smaller one or a multiple of that, even where the two lattices match, so it usually meets the face at many different sites. The work of adhesion is the work to part them, or twice the metal's surface energy if that is less. The contact angle follows from it by the Young–Dupré equation.", "method": "r²SCAN+rVV10 with PAW at 450 eV, in the DFT code. The learned potential PET-MAD searched for the face's reconstruction and the film's placing, and DFT relaxed the lowest that it found, with the ceramic's lower half held and the film's outer layers rigid. There is no dipole correction. Each material's crystal and surface energy, and an insulator's band edges, were calculated once beforehand, and aren't among this design's timed runs.", "check_against_measurements": {"summary": "No measurement of wetting was found for these crystals, so the values are unchecked. On insulating oxides and halides, the same method's changes were 0.73 J/m² off, against 0.84 for predicting none.", "properties": {}}, "known_limit": "The work to part is the strained film's, while the metal's surface energy is the unstrained one. The contact angle, the cap on the work of adhesion and any interface energy therefore mix the two, and may be biased where the strain changes the film's area by over 5%, as it does in this cell. The size of that bias wasn't calculated.", "warnings": ["This face's ending names its highest atoms, or an ionic crystal's highest cation, which needn't make up its whole outer plane."], "work_of_adhesion_J_per_m2": 4.34, "work_to_part_J_per_m2": 4.34, "work_to_part_before_sides_relax_J_per_m2": 5.55, "work_to_part_by_PET_MAD_J_per_m2": 3.79, "given_back_as_sides_relax_J_per_m2": {"film": 0.91, "ceramic": 0.3}, "contact_angle_degrees": 69, "metal_surface_energy_J_per_m2": 3.21, "ceramic_surface_energy_mean_of_both_faces_J_per_m2": 2.83, "first_layer_above_highest_ceramic_atom_angstrom": 1.62, "first_layer_to_nearest_ceramic_atom": {"Re–Co": {"least_angstrom": 2.43, "mean_angstrom": 2.65, "film_atoms": 16, "film_atoms_near_the_least": 12, "near_means_within_angstrom": 0.35}, "Re–Si": {"least_angstrom": 2.35, "mean_angstrom": 2.72, "film_atoms": 16, "film_atoms_near_the_least": 7, "near_means_within_angstrom": 0.35}}, "in_the_top_angstrom_of_a_cell_of_the_bare_face": "1 Si and 3 Co", "area_angstrom2": 99.5, "film_principal_strains": [-0.0265, -0.0265], "angle_as_laid_between_film_shortest_in_plane_bond_and_face_shortest_repeat_degrees": 30.0, "k_mesh": [3, 3, 1], "crystals": ["CoSi is indexed in P213, with a = 4.376 Å, as DFT relaxed it. It started from the Crystallography Open Database's entry 1010036, which PET-MAD relaxed first."], "structure_relaxed_by_PET_MAD": {"cell_angstrom": [[-9.282, 5.359, 0.0], [-9.282, -5.359, 0.0], [0.0, 0.0, 28.926]], "elements": ["Co", "Co", "Co", "Si", "Si", "Si", "Si", "Si", "Si", "Si", "Si", "Si", "Co", "Co", "Co", "Co", "Co", "Co", "Co", "Co", "Co", "Si", "Si", "Si", "Co", "Co", "Co", "Si", "Si", "Si", "Si", "Si", "Si", "Si", "Si", "Si", "Co", "Co", "Co", "Co", "Co", "Co", "Co", "Co", "Co", "Si", "Si", "Si", "Co", "Co", "Co", "Si", "Si", "Si", "Si", "Si", "Si", "Si", "Si", "Si", "Co", "Co", "Co", "Co", "Co", "Co", "Co", "Co", "Co", "Si", "Si", "Si", "Co", "Co", "Co", "Si", "Si", "Si", "Si", "Si", "Si", "Si", "Si", "Si", "Co", "Co", "Co", "Co", "Co", "Co", "Co", "Co", "Co", "Si", "Si", "Si", "Re", "Re", "Re", "Re", "Re", "Re", "Re", "Re", "Re", "Re", "Re", "Re", "Re", "Re", "Re", "Re", "Re", "Re", "Re", "Re", "Re", "Re", "Re", "Re", "Re", "Re", "Re", "Re", "Re", "Re", "Re", "Re", "Re", "Re", "Re", "Re", "Re", "Re", "Re", "Re", "Re", "Re", "Re", "Re", "Re", "Re", "Re", "Re", "Re", "Re", "Re", "Re", "Re", "Re", "Re", "Re", "Re", "Re", "Re", "Re", "Re", "Re", "Re", "Re"], "positions_angstrom": [[-6.189, 3.572, 5.5], [-9.283, -1.788, 5.5], [-12.378, 3.572, 5.5], [-8.672, 0.265, 5.999], [-2.484, 0.265, 5.999], [-14.86, 0.265, 5.999], [-8.272, 3.075, 5.998], [-11.366, -2.284, 5.998], [-5.178, -2.284, 5.998], [-10.906, 2.016, 5.998], [-4.717, 2.016, 5.998], [-7.812, -3.343, 5.998], [-6.884, 1.392, 6.777], [-9.978, -3.967, 6.777], [-13.072, 1.392, 6.777], [-13.237, -1.299, 6.777], [-7.048, -1.299, 6.777], [-10.142, 4.06, 6.777], [-17.011, -0.096, 6.778], [-10.823, -0.096, 6.778], [-4.635, -0.096, 6.778], [-6.189, 3.572, 7.635], [-9.283, -1.787, 7.635], [-12.377, 3.572, 7.635], [-9.283, 1.786, 7.872], [-3.095, 1.786, 7.872], [-15.471, 1.786, 7.872], [-8.702, 3.917, 8.521], [-11.796, -1.442, 8.521], [-5.608, -1.442, 8.521], [-11.419, 1.223, 8.521], [-5.231, 1.223, 8.521], [-8.325, -4.136, 8.521], [-7.727, 0.217, 8.521], [-1.539, 0.217, 8.521], [-13.915, 0.217, 8.521], [-16.118, -0.372, 9.318], [-9.93, -0.372, 9.318], [-3.742, -0.372, 9.318], [-7.09, 2.304, 9.318], [-10.184, -3.055, 9.318], [-13.278, 2.304, 9.318], [-13.921, -1.934, 9.318], [-7.733, -1.934, 9.318], [-10.827, 3.426, 9.318], [-9.282, 1.786, 10.128], [-3.094, 1.786, 10.128], [-6.188, -3.573, 10.128], [-12.376, 0.0, 10.363], [-6.188, 0.0, 10.363], [0.0, 0.0, 10.363], [-5.61, 2.127, 11.073], [-8.696, -3.255, 11.07], [-11.788, 2.098, 11.066], [-14.491, -0.545, 11.072], [-8.299, -0.54, 11.068], [-2.131, -0.564, 11.074], [-7.759, 3.8, 11.068], [-10.823, -1.565, 11.074], [-4.659, -1.56, 11.071], [-9.945, 3.169, 11.868], [-13.014, -2.165, 11.859], [-6.841, -2.166, 11.826], [-10.151, 0.52, 11.867], [-3.997, 0.53, 11.858], [-16.364, 0.517, 11.826], [-7.752, 1.666, 11.867], [-10.837, -3.727, 11.856], [-13.924, 1.645, 11.826], [-12.326, -0.03, 12.659], [-6.189, 0.056, 12.657], [-9.331, -5.39, 12.657], [-15.492, -1.752, 12.8], [-9.241, -1.786, 12.799], [-3.113, -1.824, 12.799], [-8.648, 0.374, 13.695], [-2.538, 0.285, 13.64], [-14.896, 0.38, 13.647], [-8.378, 3.039, 13.699], [-11.354, -2.343, 13.643], [-5.254, -2.373, 13.645], [-10.82, 1.94, 13.697], [-4.673, 2.055, 13.644], [-7.694, -3.369, 13.644], [-6.826, 1.556, 14.408], [-10.005, -4.006, 14.384], [-13.012, 1.38, 14.285], [-13.186, -1.303, 14.389], [-7.064, -1.246, 14.283], [-10.314, 4.027, 14.408], [-17.05, -0.14, 14.283], [-10.705, -0.232, 14.409], [-4.653, -0.052, 14.384], [-15.364, -1.563, 14.99], [-9.139, -1.993, 14.99], [-3.341, -1.803, 14.989], [-25.472, 0.335, 16.573], [-23.246, 1.846, 16.324], [-20.812, 3.118, 16.326], [-27.9, -0.625, 16.865], [-23.191, -0.879, 16.852], [-20.925, 0.378, 16.326], [-18.592, 1.788, 16.852], [-25.544, -2.277, 16.673], [-20.622, -2.336, 16.86], [-18.501, -0.798, 16.575], [-16.204, 0.444, 16.675], [-23.233, -3.543, 16.67], [-27.848, 1.781, 15.839], [-25.739, 2.94, 16.865], [-23.2, 4.436, 16.855], [-30.288, 0.444, 16.578], [-26.289, -0.92, 18.918], [-23.985, 0.464, 18.9], [-21.662, 1.783, 18.606], [-19.379, 3.135, 18.938], [-23.987, -2.243, 18.952], [-21.631, -0.869, 18.935], [-19.358, 0.431, 18.9], [-17.011, 1.782, 18.951], [-21.687, -3.576, 18.916], [-19.274, -2.219, 18.976], [-17.007, -0.874, 18.921], [-14.702, 0.452, 18.952], [-28.671, 0.491, 18.98], [-26.318, 1.717, 18.981], [-23.972, 3.084, 18.939], [-21.641, 4.454, 18.903], [-25.527, 0.44, 21.201], [-23.207, 1.78, 21.201], [-20.886, 3.12, 21.201], [-27.848, -0.9, 21.201], [-23.207, -0.9, 21.201], [-20.886, 0.44, 21.201], [-18.566, 1.78, 21.201], [-25.527, -2.239, 21.201], [-20.886, -2.239, 21.201], [-18.566, -0.9, 21.201], [-16.245, 0.44, 21.201], [-23.207, -3.579, 21.201], [-27.848, 1.78, 21.201], [-25.527, 3.12, 21.201], [-23.207, 4.46, 21.201], [-30.168, 0.44, 21.201], [-26.301, -0.9, 23.426], [-23.98, 0.44, 23.426], [-21.66, 1.78, 23.426], [-19.339, 3.12, 23.426], [-23.98, -2.239, 23.426], [-21.66, -0.9, 23.426], [-19.339, 0.44, 23.426], [-17.018, 1.78, 23.426], [-21.66, -3.579, 23.426], [-19.339, -2.239, 23.426], [-17.018, -0.9, 23.426], [-14.698, 0.44, 23.426], [-28.621, 0.44, 23.426], [-26.301, 1.78, 23.426], [-23.98, 3.12, 23.426], [-21.66, 4.46, 23.426]]}, "structure_relaxed_by_DFT": {"cell_angstrom": [[-9.282, 5.359, 0.0], [-9.282, -5.359, 0.0], [0.0, 0.0, 28.926]], "elements": ["Co", "Co", "Co", "Si", "Si", "Si", "Si", "Si", "Si", "Si", "Si", "Si", "Co", "Co", "Co", "Co", "Co", "Co", "Co", "Co", "Co", "Si", "Si", "Si", "Co", "Co", "Co", "Si", "Si", "Si", "Si", "Si", "Si", "Si", "Si", "Si", "Co", "Co", "Co", "Co", "Co", "Co", "Co", "Co", "Co", "Si", "Si", "Si", "Co", "Co", "Co", "Si", "Si", "Si", "Si", "Si", "Si", "Si", "Si", "Si", "Co", "Co", "Co", "Co", "Co", "Co", "Co", "Co", "Co", "Si", "Si", "Si", "Co", "Co", "Co", "Si", "Si", "Si", "Si", "Si", "Si", "Si", "Si", "Si", "Co", "Co", "Co", "Co", "Co", "Co", "Co", "Co", "Co", "Si", "Si", "Si", "Re", "Re", "Re", "Re", "Re", "Re", "Re", "Re", "Re", "Re", "Re", "Re", "Re", "Re", "Re", "Re", "Re", "Re", "Re", "Re", "Re", "Re", "Re", "Re", "Re", "Re", "Re", "Re", "Re", "Re", "Re", "Re", "Re", "Re", "Re", "Re", "Re", "Re", "Re", "Re", "Re", "Re", "Re", "Re", "Re", "Re", "Re", "Re", "Re", "Re", "Re", "Re", "Re", "Re", "Re", "Re", "Re", "Re", "Re", "Re", "Re", "Re", "Re", "Re"], "positions_angstrom": [[-6.189, 3.572, 5.5], [-9.283, -1.788, 5.5], [-12.378, 3.572, 5.5], [-8.672, 0.265, 5.999], [-2.484, 0.265, 5.999], [-14.86, 0.265, 5.999], [-8.272, 3.075, 5.998], [-11.366, -2.284, 5.998], [-5.178, -2.284, 5.998], [-10.906, 2.016, 5.998], [-4.717, 2.016, 5.998], [-7.812, -3.343, 5.998], [-6.884, 1.392, 6.777], [-9.978, -3.967, 6.777], [-13.072, 1.392, 6.777], [-13.237, -1.299, 6.777], [-7.048, -1.299, 6.777], [-10.142, 4.06, 6.777], [-17.011, -0.096, 6.778], [-10.823, -0.096, 6.778], [-4.635, -0.096, 6.778], [-6.189, 3.572, 7.635], [-9.283, -1.787, 7.635], [-12.377, 3.572, 7.635], [-9.283, 1.786, 7.872], [-3.095, 1.786, 7.872], [-15.471, 1.786, 7.872], [-8.702, 3.917, 8.521], [-11.796, -1.442, 8.521], [-5.608, -1.442, 8.521], [-11.419, 1.223, 8.521], [-5.231, 1.223, 8.521], [-8.325, -4.136, 8.521], [-7.727, 0.217, 8.521], [-1.539, 0.217, 8.521], [-13.915, 0.217, 8.521], [-16.118, -0.372, 9.318], [-9.93, -0.372, 9.318], [-3.742, -0.372, 9.318], [-7.09, 2.304, 9.318], [-10.184, -3.055, 9.318], [-13.278, 2.304, 9.318], [-13.921, -1.934, 9.318], [-7.733, -1.934, 9.318], [-10.827, 3.426, 9.318], [-9.282, 1.786, 10.128], [-3.094, 1.786, 10.128], [-6.188, -3.573, 10.128], [-12.376, 0.0, 10.363], [-6.188, 0.0, 10.363], [0.0, 0.0, 10.363], [-5.609, 2.125, 11.066], [-8.695, -3.255, 11.067], [-11.786, 2.088, 11.068], [-14.493, -0.543, 11.068], [-8.292, -0.533, 11.068], [-2.13, -0.56, 11.066], [-7.769, 3.804, 11.068], [-10.826, -1.564, 11.066], [-4.66, -1.561, 11.067], [-9.951, 3.174, 11.876], [-13.014, -2.157, 11.852], [-6.834, -2.164, 11.845], [-10.15, 0.513, 11.876], [-4.001, 0.526, 11.852], [-16.367, 0.522, 11.846], [-7.746, 1.672, 11.877], [-10.832, -3.728, 11.852], [-13.927, 1.641, 11.845], [-12.336, -0.03, 12.655], [-6.184, 0.05, 12.655], [-9.328, -5.38, 12.655], [-15.496, -1.753, 12.796], [-9.24, -1.781, 12.796], [-3.111, -1.826, 12.795], [-8.654, 0.362, 13.695], [-2.533, 0.269, 13.604], [-14.896, 0.364, 13.653], [-8.364, 3.042, 13.695], [-11.344, -2.328, 13.604], [-5.244, -2.365, 13.652], [-10.829, 1.953, 13.694], [-4.689, 2.058, 13.605], [-7.707, -3.359, 13.652], [-6.823, 1.55, 14.418], [-10.033, -4.001, 14.391], [-13.014, 1.348, 14.319], [-13.179, -1.328, 14.392], [-7.036, -1.227, 14.319], [-10.308, 4.033, 14.417], [-17.079, -0.121, 14.319], [-10.716, -0.226, 14.417], [-4.638, -0.031, 14.391], [-15.376, -1.568, 14.99], [-9.141, -1.98, 14.989], [-3.332, -1.812, 14.988], [-25.472, 0.313, 16.514], [-23.226, 1.863, 16.306], [-20.806, 3.099, 16.308], [-27.916, -0.612, 16.892], [-23.198, -0.874, 16.849], [-20.946, 0.388, 16.308], [-18.588, 1.779, 16.849], [-25.56, -2.277, 16.705], [-20.607, -2.319, 16.891], [-18.48, -0.784, 16.516], [-16.192, 0.435, 16.706], [-23.227, -3.527, 16.704], [-27.848, 1.784, 15.877], [-25.738, 2.923, 16.893], [-23.191, 4.443, 16.851], [-30.309, 0.46, 16.514], [-26.292, -0.921, 18.913], [-23.988, 0.465, 18.861], [-21.66, 1.784, 18.636], [-19.392, 3.125, 18.919], [-23.968, -2.232, 18.948], [-21.631, -0.852, 18.919], [-19.354, 0.425, 18.861], [-17.028, 1.791, 18.948], [-21.686, -3.571, 18.912], [-19.264, -2.219, 18.96], [-17.001, -0.876, 18.914], [-14.7, 0.43, 18.948], [-28.674, 0.5, 18.961], [-26.324, 1.709, 18.961], [-23.957, 3.076, 18.92], [-21.636, 4.459, 18.863], [-25.527, 0.443, 21.209], [-23.207, 1.783, 21.209], [-20.886, 3.122, 21.209], [-27.848, -0.897, 21.209], [-23.207, -0.897, 21.209], [-20.886, 0.443, 21.209], [-18.566, 1.783, 21.209], [-25.528, -2.237, 21.209], [-20.886, -2.237, 21.209], [-18.566, -0.897, 21.209], [-16.245, 0.443, 21.209], [-23.207, -3.576, 21.209], [-27.848, 1.783, 21.209], [-25.527, 3.122, 21.209], [-23.207, 4.462, 21.209], [-30.168, 0.443, 21.209], [-26.301, -0.897, 23.434], [-23.98, 0.443, 23.434], [-21.66, 1.783, 23.434], [-19.339, 3.122, 23.434], [-23.98, -2.237, 23.434], [-21.66, -0.897, 23.434], [-19.339, 0.443, 23.434], [-17.019, 1.783, 23.434], [-21.66, -3.576, 23.434], [-19.339, -2.237, 23.434], [-17.019, -0.897, 23.434], [-14.698, 0.443, 23.434], [-28.621, 0.443, 23.434], [-26.301, 1.783, 23.434], [-23.98, 3.122, 23.434], [-21.66, 4.462, 23.434]]}, "run_times": ["search of a film's placings with PET-MAD (160 atoms): 142 s on 16 vCPUs (AMD EPYC).", "r²SCAN+rVV10 relaxation of a slab, 5 runs (64 to 160 atoms): 111 to 689 s each on 16 vCPUs (AMD EPYC)."]}